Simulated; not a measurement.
{"formula": "MnAlCl5", "space_group": "C2/c", "property": "altermagnetism and spin splitting", "method": {"name": "r²SCAN+U+rVV10 (U = 1.7 eV on Mn)", "program": "dft", "known_error": "Its classing of a given order agreed with a second analysis for all 137 antiferromagnets in our tests, and r²SCAN overstated the largest splitting by 40% in the one metal that we set against photoemission (Yang et al., arXiv:2405.12575)."}, "notes": ["These values belong to the calculated collinear order, which may well not be the real one, and another order would have others.", "The remaining notes are on the crystal's structure and ground state.", "In our tests on five chlorides and bromides, the gap in r²SCAN with a U was up to 1.5 eV too narrow.", "r²SCAN+U+rVV10 can choose the wrong magnetic order, or give one to a crystal that really has none."], "caution": "Some of these results are doubtful; see the notes after them.", "structure": {"cell": {"a": 9.653, "b": 9.188, "c": 9.296, "beta": 118.54}, "sites": [["Mn", "4a", 0, 0, 0], ["Al", "4e", 0, 0.4045, 0.25], ["Cl", "4e", 0, 0.924, 0.25], ["Cl", "8f", 0.0256, 0.2786, 0.4557], ["Cl", "8f", 0.1986, 0.4503, 0.8388]], "relaxed_in": "r²SCAN+U+rVV10 (U = 1.7 eV on Mn)", "starting_structure": "a calculated one from the Alexandria database"}, "values": {"is_altermagnet": true, "largest_spin_moment_within_a_sphere_μB": 4.43, "wave_type": "d", "mean_splitting_in_the_top_1_eV_of_filled_states_eV": 0.022, "mean_splitting_in_the_bottom_1_eV_of_empty_states_eV": 0.024, "largest_splitting_in_those_filled_states_eV": 0.111, "is_clearly_below_other_sorts_of_order": false, "best_other_order_less_best_altermagnet_meV_per_magnetic_atom": 0.0}, "ground_state": {"method": "r²SCAN+U+rVV10", "program": "dft", "energy_above_hull_meV_per_atom": 60, "magnetic_order": "antiferromagnetic"}, "notes_on_the_results": {"notes": ["In the calculated order, spins are opposed in all of the Mn–Mn pairs at 4.65 Å and in half at 6.67 Å. The real crystal's pattern can be another.", "It is an altermagnet, of d-wave type. No translation or inversion takes one spin's atoms to the other's, but a twofold rotation does. So the two spins' bands are split, with a sign that changes across two surfaces through Γ. Of the orders that were searched, the best that isn't an altermagnet lies within 0.5 meV per Mn of it, which is too close to rank. That compares the best order of each sort on the structure and k-points of the search's rougher runs, and so leaves out what each gains by relaxing. The two oppose about the same shares of the near pairs of spins, so a list of orders by those shares may show them as one. An order that alternates from cell to cell is no altermagnet. For each of the 5 distinct ways to double the cell, the one that is most like this order was also run, with no atom moved from this order's own relaxed structure. The lowest of those, which alternates across the (010) planes, lies within 0.5 meV per Mn of it, which is too close to rank. The energy that is given for the best other order counts the lowest of the doubled cells too.", "The splittings leave out spin–orbit coupling, and are between each band and the same band of the other spin at its k-point. A mean splitting is over a mesh of 251 k-points that is skewed to keep off the planes where symmetry allows no splitting. The largest splitting found in the top 1 eV of the filled states is 0.11 eV, between −0.92 and −0.81 eV from the valence top, at the zone-boundary point k = (0.5, 0.5, −0.5). Bands are paired in order of energy, which understates a splitting where they cross. Here k is in the reciprocal axes of the conventional cell."]}, "run_times": {"this_property": ["r²SCAN+U+rVV10 single point with band energies (14 atoms, 128 k-points, bands at 125 k-points, spin-polarised): 31 s on 16 vCPUs (Intel Xeon).", "r²SCAN+U+rVV10 single point, 6 runs (spin-polarised): from 18 s (14 atoms, 72 k-points) to 44 s (28 atoms, 36 k-points) on 16 vCPUs (Intel Xeon), summing to 2.8 min.", "Together these used 54 vCPU-minutes."]}}